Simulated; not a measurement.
{"formula": "SnTe3O8", "space_group": "Ia-3", "property": "point defect", "of": {"defect": "F on O's site", "site": ["O", "16c", 0.1662, 0.1662, 0.1662]}, "method": {"name": "r²SCAN supercell at one k-point, searched from several starting structures in PBEsol, corrected for its size, and set against HSE06's band edges", "program": "VASP 6.6.1, with our DFT code for the band edges and the permittivity, and pydefect 0.10.1 for the correction"}, "notes": ["Charges from +1 to −1 were calculated, in a supercell of 48 atoms whose images lie 9.7 Å apart. There, at one mean-value k-point, away from Γ, VASP relaxed twelve defect structures with PBEsol, and then, with r²SCAN, the best at each charge that the defect held. A relaxation stops, often at its first step in the second functional, once it is predicted to gain under 4 meV more in the first or 8 meV in the second, and that gain is counted. One that runs out of steps may have up to 50 meV left. The size correction (after Kumagai and Oba) uses a static permittivity of 64. Of two sites it is on the one that is lowest at a charge of +1, by 0.19 eV in PBEsol. Its other charges were started only there, and on another site its levels may differ.", "The band edges are HSE06's, by our DFT code, 4.7 eV apart. Aligned by the mean electrostatic potential, HSE06's valence-band top lies 0.57 eV below r²SCAN's, and its conduction-band bottom 0.26 eV above r²SCAN's, whose gap is 3.82 eV with the supercell's settings. These values leave out spin–orbit coupling, which narrows the ground state's gap by 0.05 eV. Unless it is said below, a deep level stays put while those edges move, so its depth changes by that edge's shift.", "Only the nearest neighbours are listed, so longer bonds may be left out.", "The remaining notes are on the crystal's structure and ground state.", "The gap in r²SCAN is typically 20 to 30% too narrow, by our tests."], "caution": "Some of these results are doubtful; see the notes after them.", "structure": {"cell": {"a": 11.256}, "sites": [["Sn", "8a", 0, 0, 0], ["Te", "24d", 0.2024, 0, 0.25], ["O", "16c", 0.1662, 0.1662, 0.1662], ["O", "48e", 0.0674, 0.1391, 0.5966]], "relaxed_in": "r²SCAN", "starting_structure": "a measured one from the Crystallography Open Database"}, "values": {"stable_charges": null, "transition_levels": null, "formation_energy_with_fermi_level_at_valence_band_top_eV": null, "formation_energy_with_fermi_level_in_mid_gap_eV": null}, "ground_state": {"method": "r²SCAN", "program": "our DFT code", "energy_above_hull_meV_per_atom": 0, "magnetic_order": "none"}, "notes_on_the_results": {"notes": ["The defect's levels aren't settled, since at a charge of −1 the whole cell rearranged. Started from the same rearrangement, the perfect supercell gains nothing that matters in PBEsol, so the rearrangement is the defect's own, and reaches too far for this cell.", "The study goes on without counting those runs of the defect, so none of the numbers below is settled. As the Fermi level rises through the gap, the defect's charge goes from +1 to 0, then −1. (+1/0) lies 3.85 eV above the valence-band top and 0.80 eV below the conduction-band bottom: its electron traps itself on a single Te (one with 1 F and 3 O neighbours). That comes from the closed shell's own orbital, counted from the band edge, which avoids the self-interaction that spreads such a carrier. This level moves with that edge, so HSE06's shift is no part of its depth. (0/−1) isn't settled: it comes out 4.57 eV above the valence-band top and 0.08 eV below the conduction-band bottom, but would move towards the trapped electron's level by as much as that one is too deep. The crossing (+1/−1) doesn't depend on that, and lies 4.21 eV above the valence-band top. A missing state could only deepen the donor level.", "At a charge of +1, it has 3 Te at 2.33 Å and 6 O at 2.60 to 2.82 Å, where O had 3 Te at 2.13 Å and 6 O at 2.58 to 2.76 Å. At a charge of −1, it has 3 Te at 2.25 to 2.57 Å and 3 O at 2.51 to 2.61 Å, where O had 3 Te at 2.13 Å and 3 O at 2.58 Å, and lies 0.3 Å off the site. At a charge of 0 the defect has the trapped electron. 54% of its orbital is on one Te, with 10% on one O and 6% on one F nearby. The Te's 3 bonds to O, of 1.87 to 2.01 Å, lengthen by between 0.04 and 0.36 Å, and its bond to F, of 2.34 Å, lengthens by 0.21 Å. The Te moves 0.18 Å relative to those neighbours. Another bond of 2.16 Å, between one O and one Te, shortens by 0.19 Å.", "Formation energy, not settled: −0.08 eV with the Fermi level in mid-gap (−2.40 eV at the valence-band top and 1.36 eV at the conduction-band bottom), under the conditions of growth that favour the defect most, with chemical potentials, counted from the elements at 0 K, of −2.86 eV for F and −1.62 eV for O, in equilibrium with elemental Te, solid SnO₂ from the Materials Project and solid Te₂O₃F₂ from the Materials Project. Where the energy is below zero, the defect would form until it had moved the Fermi level.", "At a charge of 0 the defect can capture a hole from the valence-band top, which frees 3.85 eV. Its luminescence isn't settled, since its levels aren't, so these numbers are only for information. The atoms then move, by 3.8 amu^½ Å in mass-weighted distance, and give 1.48 eV to phonons, so the emission peaks at 2.37 eV. Of that relaxation, 0.42 eV is the correction for the cell's size, mostly for the ions' polarisation beyond it. The motion and its forces are only those within the cell. By the forces that set off that motion, the phonons' mean energy is 51 meV, and so the Huang–Rhys factor is 29. That makes the band 0.65 eV wide at half its height in the cold, and 0.74 eV at 300 K. The two states' parabolas cross 0.95 eV up, which is the classical barrier to capture without light. Any error in HSE06's gap passes into these energies.", "At a charge of −1 at least one starting structure didn't settle, or rearranged the whole cell, and is left out.", "These further numbers aren't settled. Another state at a charge of −1 isn't counted, since the whole cell rearranged. If it is counted, then by r²SCAN's own states, at +1 and −1, without the trapped one, (+1/−1) lies 0.95 eV below the conduction-band bottom."], "on_the_method": {"known_error": "Twenty donors' levels were 0.15 eV from measured ones on average, but the seven deeper than 0.1 eV were 0.4 off and the worst 1.4; formation energies were 0.5 eV off for Schottky and Frenkel pairs, nearly all in halides, and a like calculation of neutral oxygen vacancies was 0.8 eV off."}}, "run_times": {"this_property": ["Our DFT code, r²SCAN single point (48 atoms, 3×3×3 k-mesh): 22 s on 4 vCPUs (Intel Xeon).", "Our DFT code, HSE06 single point (48 atoms, 2×2×2 k-mesh): 2.0 min on 16 vCPUs (Intel Xeon).", "Our DFT code, r²SCAN single point with band energies (48 atoms, 3×3×3 k-mesh, bands at 4 k-points): 21 s on 16 vCPUs (AMD EPYC).", "Our DFT code, r²SCAN DFPT Γ-point phonons, permittivity and Born charges with their ground state (48 atoms, 3×3×3 k-mesh, further k-points of its own for the field's response): 3.2 min on 16 vCPUs (AMD EPYC).", "pydefect, finite-size charge corrections, 15 runs: 2 to 3 s each on 4 vCPUs (AMD EPYC), summing to 37 s.", "Its runs, timed or not, include those on the perfect crystal, and any on an element, but not those behind its hull of competing phases."]}}